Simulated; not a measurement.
{"formula": "Mg3Ga2", "space_group": "Immm", "property": "Bader charges", "method": {"name": "r²SCAN, with Bader's analysis of the density", "program": "our DFT code", "known_error": "In our tests on over 100 crystals, our DFT code's and VASP's mean charges of an element differed by 0.01 e in the median, and by about 0.3 e at most, in perchlorates, where our DFT code's match a calculation with all the electrons."}, "notes": ["A Bader charge is not an oxidation state: in a salt it's usually smaller, and in an alloy it also counts how the atoms share the space.", "Our own script averages the atoms' charges, and gives any maximum of the density on a bond between two like atoms of a non-metal or metalloid to those atoms.", "Electrons between the atoms, as in an electride, count as an atom's unless the density has a maximum there."], "values": {"mean_charges_e": {"Mg": 1.48, "Ga": -2.22}, "mean_basin_volumes_Å3": {"Mg": 7.8, "Ga": 38.4}}, "structure": {"cell": {"a": 4.371, "b": 5.787, "c": 7.918}, "sites": [["Mg", "2a", 0, 0, 0], ["Mg", "4j", 0.5, 0, 0.3027], ["Ga", "4h", 0, 0.2197, 0.5]], "relaxed_in": "r²SCAN", "starting_structure": "a calculated one from the Alexandria database"}, "ground_state": {"method": "r²SCAN", "program": "our DFT code", "energy_above_hull_meV_per_atom": 35, "magnetic_order": "none"}, "run_times": {"this_property": ["Our DFT code, r²SCAN single point with Bader charges (5 atoms, 1,008 k-points): 31 s on 4 vCPUs (Intel Xeon)."]}}